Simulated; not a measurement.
{"formula": "BiOCl", "space_group": "P4/nmm", "property": "the electronic and static permittivities, Born charges and optical vibrations at Γ", "method": {"name": "the dielectric response, starting from the crystal as relaxed in PBEsol", "program": "our DFT code", "run_in": "PBEsol", "as_run": ["Our DFT code calculated the response to a field and the vibrations at Γ by perturbation theory in PBEsol, for the relaxed crystal."], "by_quantity": ["birefringence: PBEsol, of the electrons alone, at long wavelengths; in size", "refractive index: PBEsol, of the electrons alone, at long wavelengths"], "in_general": "Perturbation theory gives the electronic permittivity and, except in most magnets, the Born charges. Where it can't take the ground state's functional, another stands in. Harmonic vibrations give the ions' part. Against measurements, r²SCAN's electronic permittivity was typically 5% off (HSE06's 2%), at worst 31% high or 66% low, and the top frequency 3%. Across 120 crystals, r²SCAN's static permittivity was typically 4% off below 20, and 21% above. Our DFT code gives the electrons' response and force constants. A repeat uses VASP. Our own scripts take slopes where runs give only forces or Berry phases, impose symmetry and sum rules, find the modes, and apply Gonze and Lee's formulas."}, "notes": ["Our DFT code calculated the response to a field and the vibrations at Γ by perturbation theory in PBEsol, for the relaxed crystal."], "values": {"electronic_permittivity": 6.21, "static_permittivity": 39.1, "refractive_index": 2.492, "birefringence": 0.308, "lowest_optical_vibration_at_Γ_in_cm⁻¹": 70, "highest_vibration_at_Γ_without_the_longitudinal_shift_in_cm⁻¹": 471, "highest_vibration_at_Γ_with_the_longitudinal_shift_in_cm⁻¹": 522}, "structure": {"origin_choice": 2, "cell": {"a": 3.879, "c": 7.371}, "sites": [["Bi", "2c", 0.25, 0.25, 0.1712], ["O", "2a", 0.75, 0.25, 0], ["Cl", "2c", 0.25, 0.25, 0.6497]], "relaxed_in": "PBEsol", "starting_structure": "a measured one from the Crystallography Open Database"}, "notes_on_the_results": {"notes": ["Electronic permittivity ε∞, with the ions held: 6.71 in the plane of a and b and 5.21 along c, with a mean of 6.21. Well below the gap and above the vibrations, the mean gives a refractive index of 2.492, and the birefringence is 0.308, with the lower index for a field along c.", "Born charges in e, as means over directions: Bi +4.77 (principal values +3.51, +5.40 and +5.40), O −2.90 (principal values −3.29, −3.29 and −2.10), Cl −1.87 (principal values −2.11, −2.11 and −1.41).", "Static permittivity, with the ions free and the cell held: 52.4 in the plane of a and b and 12.6 along c, with a mean of 39.1. Of the 32.9 that the ions add to the mean, 26.4 comes from the vibration at 90 cm⁻¹ (kinetic energy 81% Cl and 17% Bi) and 4.04 from that at 292 cm⁻¹ (91% O). The polar vibrations' mean frequency, weighted by what each adds and taken over inverse squares, is 98 cm⁻¹.", "Optical vibrations at Γ, without the longitudinal shift, in cm⁻¹: 70 (×2), 90* (×2), 129*, 142, 142 (×2), 192, 292* (×2), 393, 443 (×2), 471*. Those marked * are infrared-active. The lowest one's kinetic energy is 100% Bi, and the highest one's 94% O. With the field that a long polar wave brings, the highest frequency in any direction is 522 cm⁻¹."]}, "run_times": {"this_calculation": ["Our DFT code, PBEsol DFPT Γ-point phonons, permittivity and Born charges with their ground state (6 atoms, 128 k-points, 128-point k-mesh for the field's response in a reduced basis): 97 s on 4 vCPUs (Intel Xeon)."]}}